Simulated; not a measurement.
{"formula": "YSbS3", "space_group": "P2_1/m", "property": "point defect", "of": {"defect": "interstitial H"}, "method": {"name": "r²SCAN+rVV10 supercell at one k-point, searched from several starting structures in PBEsol, corrected for its size, and set against HSE06's band edges", "program": "VASP 6.6.1, with our DFT code for the band edges and the permittivity, and pydefect 0.10.1 for the correction", "known_error": "Hydrogen's levels were 0.07 eV from measured ones on average in eight semiconductors; formation energies were 0.5 eV off for Schottky and Frenkel pairs, nearly all in halides, and a like calculation of neutral oxygen vacancies was 0.8 eV off."}, "notes": ["Charges from +1 to −1 were calculated, in a supercell of 50 atoms whose images lie 11.0 Å apart. There, at one mean-value k-point, away from Γ, VASP relaxed eleven defect structures with PBEsol, and then, with r²SCAN+rVV10, the best at each charge that the defect held. A relaxation stops, often at its first step in the second functional, once it is predicted to gain under 4 meV more in the first or 8 meV in the second, and that gain is counted. One that runs out of steps may have up to 50 meV left. The size correction (after Kumagai and Oba) uses a static permittivity of 14 to 41 by axis.", "H₂ is taken as no richer than at 1000 K and 1 bar, and all else is at 0 K. Steam and hydrogen's other gaseous compounds are counted only as solids at 0 K, so in a crystal that hydrogen reduces easily the true formation energy is higher.", "Only its likeliest places were calculated, so a lower one may have been missed. Only the nearest neighbours are listed, so longer bonds may be left out.", "The remaining notes are on the crystal's structure and ground state.", "Without spin–orbit coupling, a narrow gap in r²SCAN+rVV10 of a compound of Sb, Te, Hg or Tl can be too wide as well as too narrow."], "caution": "The crystal's structure or ground state is in some doubt; see the notes after the results.", "structure": {"cell": {"a": 7.529, "b": 3.992, "c": 7.664, "beta": 94.54}, "sites": [["Y", "2e", 0.0853, 0.25, 0.241], ["Sb", "2e", 0.4096, 0.25, 0.8234], ["S", "2e", 0.1298, 0.25, 0.6258], ["S", "2e", 0.462, 0.25, 0.3345], ["S", "2e", 0.8115, 0.25, 0.9727]], "relaxed_in": "r²SCAN+rVV10", "starting_structure": "a calculated one from the Alexandria database"}, "values": {"host_band_gap_eV": 1.38, "stable_charges": [1, -1], "transition_levels": [{"charges": "+1/-1", "above_valence_band_eV": 1.02, "below_conduction_band_eV": 0.36}], "formation_energy_with_fermi_level_at_valence_band_top_eV": {"+1": 0.2, "-1": 2.25}, "formation_energy_with_fermi_level_in_mid_gap_eV": 0.9, "growth_for_these_energies": {"favours_the_defect": "most", "chemical_potentials_from_elements_at_0_K_eV": {"H": -0.71}, "in_equilibrium_with": ["H₂ gas at 1000 K and 1 bar"]}}, "ground_state": {"method": "r²SCAN+rVV10", "program": "our DFT code", "energy_above_hull_meV_per_atom": 32, "magnetic_order": "none"}, "notes_on_the_results": {"notes": ["Aligned by the mean electrostatic potential, HSE06's valence-band top lies 0.24 eV below r²SCAN+rVV10's, and its conduction-band bottom 0.18 eV above r²SCAN+rVV10's, whose gap is 0.96 eV with the supercell's settings. These values leave out spin–orbit coupling, which narrows the ground state's gap by 0.02 eV. Unless it is said below, a deep level stays put while those edges move, so its depth changes by that edge's shift.", "The level (+1/−1) takes more than one electron at once (negative U), and there the charge 0 lies 0.34 eV higher by a hydrogen-like estimate.", "At a charge of +1, it has 1 S at 1.35 Å. At a charge of −1, it has 2 Y at 2.11 Å.", "The remaining notes are on the crystal's structure and ground state.", "The crystal's relaxation moved far from the starting structure.", "The crystal's strongest bonds, judged by their lengths, formed layers before its relaxation, and now form a three-dimensional network."]}, "run_times": {"this_property": ["Our DFT code, r²SCAN single point, 2 runs (10 atoms): 9 s (40 k-points) and 15 s (168 k-points) on 4 vCPUs (AMD EPYC).", "Our DFT code, r²SCAN single point with band energies (10 atoms, 40 k-points, bands at 93 k-points): 6 s on 16 vCPUs (AMD EPYC).", "Our DFT code, r²SCAN single point with band energies (10 atoms, 40 k-points, bands at 11 k-points): 7 s on 4 vCPUs (AMD EPYC).", "Our DFT code, HSE06 single point with band energies (10 atoms, 72 k-points, bands at 1 k-point): 77 s on 16 vCPUs (Intel Xeon).", "Our DFT code, r²SCAN single point with band energies (10 atoms, 96 k-points, bands at 4 k-points): 10 s on 4 vCPUs (Intel Xeon).", "Our DFT code, r²SCAN DFPT Γ-point phonons, permittivity and Born charges with their ground state (10 atoms, 90 k-points, further k-points of its own for the field's response): 66 s on 16 vCPUs (Intel Xeon).", "pydefect, finite-size charge corrections, 11 runs: 2 s each on 4 vCPUs (Intel Xeon), summing to 22 s.", "Its runs, timed or not, include those on the perfect crystal, and any on an element, but not those behind its hull of competing phases."]}}